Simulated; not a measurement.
{"formula": "Ba2InGaO5", "space_group": "Imma", "property": "second-order optical susceptibility", "method": {"name": "the symmetry of the structure as r²SCAN relaxed it, within 0.03 Å", "program": "dft", "known_error": "It is exact for that structure, but the relaxation can lose a weak distortion, and can't find one that the starting structure's symmetry forbids."}, "notes": ["The remaining notes are on the crystal's structure and ground state.", "The gap of an oxide of Zn, Cd, In or tetravalent Sn in r²SCAN is often half the real one."], "values": {"powder_d_pm_per_V": 0.0, "largest_d_with_pump_and_harmonic_polarised_alike_pm_per_V": 0.0}, "structure": {"cell": {"a": 5.939, "b": 15.535, "c": 6.136}, "sites": [["Ba", "8h", 0, 0.1191, 0.5057], ["In", "4a", 0, 0, 0], ["Ga", "4e", 0, 0.25, 0.0651], ["O", "4c", 0.25, 0.25, 0.25], ["O", "8g", 0.25, 0.0113, 0.25], ["O", "8h", 0, 0.1459, 0.9296]], "relaxed_in": "r²SCAN", "starting_structure": "a calculated one from the Materials Project"}, "ground_state": {"method": "r²SCAN", "program": "dft", "energy_above_hull_meV_per_atom": 0, "magnetic_order": "none"}, "notes_on_the_results": {"notes": ["It is zero, since the crystal has an inversion centre.", "The remaining notes are on the crystal's structure and ground state.", "The crystal's relaxation began in space group Ima2 with 18 atoms in the primitive cell, and ended within 0.03 Å of the higher symmetry of space group Imma."]}}